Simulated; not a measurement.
{"formula": "Ba3GaAs3", "space_group": "Pnma", "property": "band gap", "method": {"name": "HSE06, without phonons or spin–orbit coupling, but for the values that name the coupling", "program": "dft", "known_error": "In our tests on 150 semiconductors to which it gave 1 to 4 eV, HSE06 missed the measured gap by 0.3 eV on average, and was up to about 1 eV too narrow in ionic ones."}, "notes": ["Coordinates of k are in the reciprocal axes of the conventional cell."], "structure": {"cell": {"a": 13.37, "b": 19.954, "c": 6.804}, "sites": [["Ba", "4c", 0.0207, 0.25, 0.1626], ["Ba", "4c", 0.2314, 0.25, 0.6863], ["Ba", "8d", 0.0106, 0.0754, 0.7747], ["Ba", "8d", 0.2342, 0.0749, 0.3126], ["Ga", "8d", 0.1275, 0.6649, 0.5174], ["As", "4c", 0.2714, 0.25, 0.2074], ["As", "4c", 0.4769, 0.25, 0.8259], ["As", "8d", 0.0171, 0.5912, 0.7257], ["As", "8d", 0.2401, 0.5922, 0.3091]], "relaxed_in": "r²SCAN+rVV10", "starting_structure": "a measured one from the Crystallography Open Database"}, "values": {"band_gap_eV": 1.33, "gap_type": "direct", "valence_top_at": "Γ", "conduction_bottom_at": "Γ", "least_direct_gap_eV": 1.33, "band_gap_with_spin_orbit_eV": 1.29}, "ground_state": {"method": "r²SCAN+rVV10", "program": "dft", "energy_above_hull_meV_per_atom": 0, "band_gap_eV": 0.98, "magnetic_order": "none"}, "notes_on_the_results": {"notes": ["The valence bands are as high at the zone-boundary point k = (0, 0.5, 0), to within 0.01 eV.", "The gap with spin–orbit coupling is HSE06's, less the 0.04 eV that the coupling takes from the gap in r²SCAN on this structure."]}, "run_times": {"this_property": ["HSE06 single point with band energies (56 atoms, 4 k-points, bands at 1 k-point): 48 s on 32 vCPUs (AMD EPYC).", "r²SCAN single point, 2 runs (56 atoms): 16 s (6 k-points) and 42 s (30 k-points) on 16 vCPUs (AMD EPYC).", "r²SCAN single point with band energies, 2 runs (56 atoms, 6 k-points): 32 s (bands at 10 k-points) and 63 s (bands at 30 k-points) on 16 vCPUs (AMD EPYC).", "r²SCAN+SOC single point with band energies (56 atoms, 6 k-points, with a search for the band edges over many further k-points): 2.6 min on 16 vCPUs (AMD EPYC).", "Together these used 1.8 vCPU-hours.", "Of these, the runs added for a study of the band edges with spin–orbit coupling (methods run: r²SCAN, r²SCAN+SOC) used 82 vCPU-minutes.", "A calculation may also rest on runs that weren't added for it."]}}